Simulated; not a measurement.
{"formula": "Cs3Cr2Se4", "space_group": "C2/c", "property": "electric field gradients and quadrupole couplings", "method": {"name": "r²SCAN+rVV10", "program": "dft", "known_error": "In our tests on 74 crystals, none a known magnet or with a U, 83 quadrupole couplings lay typically 10% from the measured ones, but small ones can be far off, and in four salts with nearly degenerate d orbitals Fe's Mössbauer splittings were mostly 1.6 to 3 times too large."}, "notes": ["The gradients are for atoms at rest. Vzz is the tensor's principal value of largest size. A coupling is the size of eQVzz/h, for the isotope's tabulated quadrupole moment Q (Stone, IAEA, INDC(NDS)-0833, 2021). A site's number counts its element's sites in the structure's order.", "The gradients are those of the magnetic state, whose order, uneven filling of the orbitals or slight distortion can give a site a gradient or an asymmetry that the structure's symmetry forbids. Where it makes a site's atoms differ, the largest is given. An NQR line leaves out the hyperfine field of that order, which would split it.", "The remaining notes are on the crystal's structure and ground state.", "r²SCAN+rVV10 can give a metal moments that are too large, or that the real one lacks, and can choose the wrong order."], "caution": "Some of these results are doubtful; see the notes after them.", "structure": {"cell": {"a": 13.455, "b": 7.326, "c": 12.264, "beta": 91.75}, "sites": [["Cs", "4e", 0, 0.0734, 0.25], ["Cs", "8f", 0.1166, 0.3419, 0.5537], ["Cr", "8f", 0.2451, 0.2959, 0.8667], ["Se", "8f", 0.1287, 0.1437, 0.9865], ["Se", "8f", 0.2076, 0.408, 0.2821]], "relaxed_in": "r²SCAN+rVV10", "starting_structure": "a calculated one from the Alexandria database"}, "values": {"sites": {"Cs1": {"Vzz_1e21_V_per_m2": 6.57, "asymmetry": 0.58, "isotope": "133Cs", "quadrupole_coupling_size_MHz": 0.545, "highest_NQR_line_MHz": 0.113}, "Cs2": {"Vzz_1e21_V_per_m2": -7.31, "asymmetry": 0.68, "isotope": "133Cs", "quadrupole_coupling_size_MHz": 0.606, "highest_NQR_line_MHz": 0.123}, "Cr": {"Vzz_1e21_V_per_m2": -1.01, "asymmetry": 0.8, "Vzz_axis": "at 34° to its shortest bond (to Se)", "isotope": "53Cr", "quadrupole_coupling_size_MHz": 3.68, "highest_NQR_line_MHz": 2.03}, "Se1": {"Vzz_1e21_V_per_m2": -7.57, "asymmetry": 0.47}, "Se2": {"Vzz_1e21_V_per_m2": -10.8, "asymmetry": 0.85}}}, "ground_state": {"method": "r²SCAN+rVV10", "program": "dft", "energy_above_hull_meV_per_atom": 31, "magnetic_order": "ferromagnetic", "kind_of_order_is_decided_in_this_method": false}, "notes_on_the_results": {"notes": ["By Löwdin's projections, Cr's d orbitals hold 4.75 electrons, and dxy + dx²−y² − (dxz + dyz)/2 − dz² is +0.05, with z along the axis of Vzz. These counts move charge from anions to cations, so they compare only between sites with like neighbours, and to about 0.03 electron. A positive imbalance makes Vzz more positive, but uneven p orbitals, which aren't counted, often outweigh it.", "At Cs1, Cs2, Se1 and Se2, a coarser mesh of k-points may change the gradient by up to a quarter, or by 0.04 × 10²¹ V/m² where it is small.", "Where the asymmetry is near 1, Vzz's sign and axis say little.", "The remaining notes are on the crystal's structure and ground state.", "The magnetic order is undecided, since the lowest states are too close to rank with confidence."]}, "run_times": {"this_property": ["r²SCAN+rVV10 single point with electric field gradients, 2 runs (18 atoms, spin-polarised): 2.1 min (160 k-points) and 4.3 min (360 k-points) on 16 vCPUs (Intel Xeon).", "r²SCAN+rVV10 single point (18 atoms, 160 k-points, spin-polarised): 3.1 min on 16 vCPUs (Intel Xeon).", "Together these used 2.5 vCPU-hours."]}}